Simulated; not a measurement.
{"material": "amorphous SiO₂/largely crystalline HfO₂ with an oxide layer of 75% Ga and 25% Sn", "family": "dipole layers between amorphous silica and largely crystalline hafnia", "design": {"dopant": "Ga", "codopant": "Sn", "share": 25}, "added_cations_1e14_per_cm2": {"Ga": 5.44, "Sn": 1.81}, "method": "Learned potentials made this structure. NEP89 quenched the two films, and PET-MAD relaxed them, and then, with every mass set to 25 u, melted the middle of the stack at 5000 K, held it at 3200 K for 4.5 ps, cooled it to 1400 K in 9 ps and then to 100 K, and relaxed it. r²SCAN at 500 eV (PAW, Γ point, dipole correction) then relaxed it for up to 12 steps, towards 0.12 eV/Å. Atoms tagged 0 stayed where the potentials put them, and those tagged 2 moved as one body. The undoped stacks' and crystalline oxides' values were calculated beforehand in the DFT code, with the same PAW files. A threshold shift is the vacuum step of a blank, which is the same stack with a layer of HfO₂, less this stack's.", "check_against_measurements": "This method missed its check: for six elements, differences between mean shifts were 0.32 V off, where 0.25 was allowed and predicting no change gives 0.44. That supports a large change's direction, and not its size. The other quantities are unchecked. No measured shift was compared for Ga. No measured shift was compared for Sn.", "limits": "There is no silicon channel, gate metal or fixed charge, and the layer was put at the interface by hand. The potentials have no explicit long-range electrostatics. PET-MAD's energies favour large dipoles more than r²SCAN's do, so it probably exaggerates differences between layers. The slab's free faces can set its gap. The melt's height is fixed by an assumed volume for each oxide, which the added thickness mostly repeats.", "note": "This is one small glass. Its step scatters from glass to glass by 0.6 to 1.2 V, depending on the layer, so only the mean of many is a prediction. A state's shares are as the DFT code divides it among the atoms, and another division would give other shares.", "zero_of_the_shifts": "The blank only adds HfO₂ to HfO₂, which should shift nothing, yet its vacuum step lies 0.26 ± 0.05 V from that of the stack with no layer, for an unknown cause. So the zero of these shifts is unsure by about that much, and those from the blank were mostly more negative than the measured ones.", "threshold_shift_of_all_cells_V": {"mean": 0.078, "standard_error": 0.067, "cells": 119, "mean_from_the_stack_with_no_layer": 0.344}, "r2SCAN": {"vacuum_step_hafnia_less_silica_eV": -1.907, "slab_gap_eV": 3.107, "highest_filled_state_shares": {"Si": 0.01, "O": 0.96, "Hf": 0.03, "Sn": 0.0, "Ga": 0.0}, "lowest_empty_state_shares": {"Si": 0.0, "O": 0.54, "Hf": 0.16, "Sn": 0.29, "Ga": 0.01}, "threshold_shift_V": -0.175, "largest_force_left_eV_per_angstrom": 0.093, "dopants": {"Ga": {"effective_coordination_number": 3.98, "oxygen_bond_angstrom": 1.859, "share_of_its_oxygens_on_Si": 0.58, "share_of_its_oxygens_on_Hf": 0.42}, "Sn": {"effective_coordination_number": 3.86, "oxygen_bond_angstrom": 1.967, "share_of_its_oxygens_on_Si": 0.38, "share_of_its_oxygens_on_Hf": 0.5}}, "Si_O_Si_bridges": 37, "oxygens_on_one_Si": 22, "O_O_bonds": 0}, "structure_from_the_learned_potentials": {"cell_angstrom": [10.5, 10.5, 29.0], "elements": "Si Si Si O O Si O Si O O O O O Si O Si O Si O O O Si O O Si O O O O O Si Si Si O Si Si O Si O O O O Si O Si O O O O O Si Si O O O Si Si O O O Si O O Si O O O O O O O O Hf O O O Hf O O O O O O O O O O O Hf Hf O O O O Hf O Hf Hf Hf Hf Hf O O O O Hf O Hf O Hf Hf O O O O Hf O O Hf O Hf Hf Hf O O Hf Hf O Hf Hf O O O O Hf O O O O O O O O O O O O Sn Ga O Ga O Ga O O O Ga O O O Ga Sn O Ga O", "tags": "100000100111101010100010000011111100110000011010001111111110111101101000122212212212222111111221112121211212122211211122211221112212212111221221111111111111111111111", "positions_angstrom": [[3.693, 6.425, 12.091], [4.351, 6.326, 8.96], [2.448, 8.462, 8.111], [2.838, 4.144, 6.271], [7.627, 9.33, 5.413], [5.653, 1.527, 7.86], [5.116, 0.829, 9.173], [7.677, 0.293, 6.108], [6.146, 0.677, 6.541], [7.914, 2.551, 11.374], [3.613, 7.883, 12.806], [3.826, 6.415, 10.481], [3.618, 9.819, 14.418], [7.079, 5.138, 6.213], [10.253, 1.593, 12.433], [1.261, 4.443, 6.521], [2.238, 3.706, 10.39], [0.442, 7.311, 6.462], [4.563, 9.471, 10.757], [1.574, 8.473, 6.727], [0.241, 3.421, 5.72], [9.214, 2.897, 6.036], [9.527, 4.02, 12.822], [8.537, 1.519, 5.377], [8.112, 7.9, 6.043], [5.745, 7.101, 8.801], [7.882, 7.853, 7.664], [10.353, 6.924, 7.912], [10.186, 3.416, 10.377], [1.022, 9.79, 13.016], [0.186, 7.369, 9.441], [10.118, 0.079, 13.071], [9.48, 2.83, 11.731], [0.5, 5.945, 10.199], [7.291, 6.694, 8.653], [4.309, 4.074, 6.949], [9.472, 0.064, 14.544], [6.068, 9.557, 11.343], [3.362, 9.729, 8.459], [4.557, 2.524, 7.262], [8.149, 4.062, 5.652], [8.451, 0.153, 7.525], [8.473, 1.536, 8.394], [9.087, 9.88, 12.004], [3.855, 0.043, 9.765], [7.405, 5.312, 7.805], [1.508, 8.307, 9.424], [3.285, 7.091, 8.025], [7.002, 2.208, 8.464], [9.685, 7.836, 5.609], [4.066, 0.242, 15.705], [9.026, 5.117, 13.873], [7.729, 6.4, 10.211], [5.212, 5.78, 12.47], [9.141, 0.794, 9.731], [8.838, 9.82, 10.417], [4.974, 3.461, 18.831], [8.972, 4.433, 15.384], [2.884, 1.098, 10.513], [4.376, 4.826, 8.384], [3.058, 2.58, 11.272], [5.67, 10.395, 15.513], [3.896, 4.604, 14.684], [0.864, 4.372, 9.777], [0.984, 4.418, 8.14], [2.412, 5.597, 12.588], [2.401, 4.538, 19.948], [9.368, 2.627, 7.634], [2.602, 2.505, 12.811], [7.318, 6.586, 5.479], [1.026, 5.926, 5.883], [5.529, 4.662, 6.024], [0.842, 9.797, 19.363], [3.865, 6.436, 21.801], [6.353, 1.19, 23.56], [3.866, 9.936, 21.802], [8.309, 3.227, 19.585], [6.395, 6.437, 21.603], [1.148, 6.432, 21.624], [5.158, 4.7, 19.956], [6.352, 4.688, 23.557], [3.553, 1.182, 23.621], [1.263, 3.088, 17.883], [8.792, 8.184, 23.623], [1.107, 4.683, 23.58], [6.352, 8.193, 23.553], [9.122, 2.929, 21.809], [4.539, 6.651, 18.239], [7.485, 10.022, 19.43], [7.918, 10.288, 15.772], [5.084, 8.234, 20.067], [0.236, 1.203, 19.929], [6.086, 0.265, 12.447], [6.394, 9.943, 21.599], [2.404, 6.434, 23.204], [4.095, 2.265, 19.421], [9.293, 6.484, 19.342], [0.228, 4.346, 16.857], [10.24, 1.181, 22.103], [4.186, 5.673, 16.414], [7.645, 9.934, 23.188], [2.462, 8.235, 19.447], [1.149, 9.934, 21.623], [2.544, 0.4, 19.402], [3.614, 9.899, 17.013], [2.404, 2.932, 23.203], [9.914, 4.626, 20.02], [10.237, 4.681, 22.106], [7.697, 7.831, 19.35], [7.645, 6.434, 23.19], [2.404, 9.934, 23.204], [9.122, 9.932, 21.806], [10.226, 8.184, 20.018], [10.16, 6.27, 17.515], [6.397, 2.932, 21.6], [7.421, 3.465, 16.429], [6.525, 3.091, 18.358], [9.065, 3.393, 17.709], [7.645, 2.931, 23.189], [3.552, 8.184, 23.62], [4.984, 4.686, 22.084], [3.994, 9.65, 18.901], [6.117, 6.564, 19.516], [1.149, 2.928, 21.621], [3.868, 2.935, 21.805], [5.498, 8.677, 14.27], [2.0, 2.52, 19.605], [5.743, 0.014, 18.839], [4.982, 8.187, 22.082], [4.985, 1.186, 22.083], [1.35, 4.209, 15.129], [1.108, 8.185, 23.581], [8.791, 4.681, 23.621], [4.822, 7.19, 15.277], [10.238, 8.184, 22.106], [7.652, 5.278, 19.192], [7.328, 8.607, 14.892], [8.069, 1.326, 19.935], [1.109, 1.185, 23.58], [8.795, 1.18, 23.622], [3.503, 1.734, 15.587], [9.122, 6.433, 21.811], [3.551, 4.685, 23.618], [8.344, 9.981, 17.671], [2.166, 6.072, 17.311], [6.317, 8.233, 12.281], [4.674, 2.915, 11.223], [6.207, 2.231, 12.228], [1.36, 5.791, 14.034], [7.525, 1.723, 15.789], [1.065, 7.537, 16.77], [1.743, 7.419, 15.008], [2.262, 8.772, 13.768], [10.12, 6.279, 13.911], [4.214, 4.043, 17.553], [7.218, 9.604, 10.224], [5.725, 4.911, 14.088], [0.723, 9.116, 17.503], [7.557, 5.706, 13.372], [6.176, 5.008, 15.936], [6.908, 6.52, 11.819], [2.774, 6.296, 19.341], [6.3, 3.194, 13.895], [2.871, 3.068, 14.512], [9.568, 8.444, 9.938]]}, "structure_after_r2SCAN": {"cell_angstrom": [10.5, 10.5, 29.0], "elements": "Si Si Si O O Si O Si O O O O O Si O Si O Si O O O Si O O Si O O O O O Si Si Si O Si Si O Si O O O O Si O Si O O O O O Si Si O O O Si Si O O O Si O O Si O O O O O O O O Hf O O O Hf O O O O O O O O O O O Hf Hf O O O O Hf O Hf Hf Hf Hf Hf O O O O Hf O Hf O Hf Hf O O O O Hf O O Hf O Hf Hf Hf O O Hf Hf O Hf Hf O O O O Hf O O O O O O O O O O O O Sn Ga O Ga O Ga O O O Ga O O O Ga Sn O Ga O", "tags": "100000100111101010100010000011111100110000011010001111111110111101101000122212212212222111111221112121211212122211211122211221112212212111221221111111111111111111111", "positions_angstrom": [[3.771, 6.531, 12.066], [4.351, 6.326, 8.96], [2.448, 8.462, 8.111], [2.838, 4.144, 6.271], [7.627, 9.33, 5.413], [5.653, 1.527, 7.86], [5.12, 0.828, 9.172], [7.677, 0.293, 6.108], [6.146, 0.677, 6.541], [7.921, 2.612, 11.339], [3.669, 7.998, 12.739], [3.824, 6.458, 10.461], [3.756, 10.094, 14.294], [7.079, 5.138, 6.213], [10.362, 1.67, 12.206], [1.261, 4.443, 6.521], [2.18, 3.727, 10.373], [0.442, 7.311, 6.462], [4.581, 9.473, 10.717], [1.574, 8.473, 6.727], [0.241, 3.421, 5.72], [9.214, 2.897, 6.036], [9.551, 3.976, 12.899], [8.537, 1.519, 5.377], [8.112, 7.9, 6.043], [5.745, 7.101, 8.801], [7.882, 7.853, 7.664], [10.353, 6.924, 7.912], [10.1, 3.558, 10.329], [1.088, 9.92, 12.918], [0.186, 7.396, 9.434], [10.198, 0.221, 12.944], [9.479, 2.915, 11.683], [0.523, 5.995, 10.202], [7.291, 6.694, 8.653], [4.309, 4.074, 6.949], [9.573, 0.39, 14.419], [6.098, 9.607, 11.246], [3.362, 9.729, 8.459], [4.557, 2.524, 7.262], [8.149, 4.062, 5.652], [8.451, 0.153, 7.525], [8.473, 1.536, 8.394], [9.112, 9.953, 11.98], [3.845, 0.055, 9.754], [7.405, 5.312, 7.805], [1.505, 8.333, 9.417], [3.285, 7.091, 8.025], [7.002, 2.208, 8.464], [9.685, 7.836, 5.609], [4.23, 0.582, 15.53], [9.17, 5.274, 13.754], [7.782, 6.442, 10.187], [5.3, 5.904, 12.408], [9.173, 0.827, 9.713], [8.865, 9.859, 10.392], [5.376, 3.9, 18.822], [9.22, 4.852, 15.356], [2.886, 1.116, 10.51], [4.376, 4.826, 8.384], [3.075, 2.639, 11.194], [5.845, 10.874, 15.25], [4.046, 4.896, 14.687], [0.84, 4.429, 9.759], [0.984, 4.418, 8.14], [2.532, 5.655, 12.57], [2.848, 5.011, 19.873], [9.368, 2.627, 7.634], [2.78, 2.632, 12.773], [7.318, 6.586, 5.479], [1.026, 5.926, 5.883], [5.529, 4.662, 6.024], [1.266, 10.267, 19.22], [4.337, 6.939, 21.686], [6.824, 1.693, 23.445], [4.337, 10.438, 21.688], [8.703, 3.653, 19.554], [6.866, 6.939, 21.488], [1.619, 6.935, 21.509], [5.612, 5.179, 19.879], [6.823, 5.19, 23.442], [4.025, 1.685, 23.506], [1.672, 3.556, 17.801], [9.264, 8.687, 23.508], [1.579, 5.186, 23.465], [6.824, 8.696, 23.438], [9.594, 3.432, 21.694], [4.947, 7.082, 18.131], [7.828, 10.476, 19.281], [8.036, 10.754, 15.652], [5.552, 8.742, 19.939], [0.688, 1.7, 19.831], [6.1, 0.335, 12.325], [6.866, 10.446, 21.484], [2.876, 6.936, 23.089], [4.542, 2.692, 19.443], [9.69, 6.972, 19.24], [0.512, 4.721, 16.808], [10.711, 1.684, 21.988], [4.48, 6.026, 16.321], [8.117, 10.437, 23.073], [2.881, 8.705, 19.366], [1.621, 10.437, 21.508], [2.958, 0.876, 19.172], [3.974, 10.197, 16.871], [2.876, 3.435, 23.088], [10.301, 5.124, 19.918], [10.708, 5.184, 21.991], [8.12, 8.328, 19.281], [8.117, 6.937, 23.075], [2.876, 10.436, 23.089], [9.593, 10.435, 21.692], [10.67, 8.658, 19.901], [10.516, 6.691, 17.41], [6.868, 3.435, 21.486], [7.729, 3.91, 16.472], [6.92, 3.504, 18.39], [9.438, 3.737, 17.679], [8.116, 3.433, 23.075], [4.024, 8.686, 23.505], [5.455, 5.189, 21.969], [4.402, 10.095, 18.75], [6.537, 7.034, 19.388], [1.621, 3.43, 21.506], [4.339, 3.438, 21.69], [5.709, 9.02, 14.179], [2.427, 2.976, 19.494], [6.113, 0.53, 18.664], [5.454, 8.69, 21.967], [5.456, 1.688, 21.968], [1.493, 4.504, 15.042], [1.58, 8.688, 23.466], [9.263, 5.183, 23.506], [5.013, 7.582, 15.24], [10.71, 8.686, 21.991], [8.06, 5.778, 18.932], [7.483, 8.986, 14.896], [8.524, 1.742, 19.839], [1.58, 1.688, 23.466], [9.266, 1.683, 23.507], [3.553, 2.023, 15.517], [9.594, 6.936, 21.696], [4.023, 5.188, 23.504], [8.629, 10.449, 17.5], [2.541, 6.528, 17.235], [6.423, 8.34, 12.242], [4.67, 2.982, 10.954], [6.148, 2.305, 12.027], [1.438, 6.062, 13.924], [7.732, 2.24, 15.683], [1.365, 7.933, 16.671], [1.787, 7.69, 14.877], [2.417, 9.013, 13.654], [10.226, 6.441, 13.51], [4.602, 4.444, 17.547], [7.253, 9.644, 10.141], [5.849, 4.959, 13.975], [1.094, 9.537, 17.395], [7.658, 5.75, 13.276], [6.417, 5.264, 15.754], [6.977, 6.619, 11.783], [3.176, 6.765, 19.222], [6.024, 3.189, 13.708], [3.02, 3.375, 14.411], [9.58, 8.478, 9.929]]}, "run_times": ["melt and quench of 2 cells with the learned potential PET-MAD, 64 runs (165 atoms): 4,170 to 7,216 s each on 4 vCPUs (AMD EPYC).", "r²SCAN relaxation, 128 runs (165 atoms): 129 to 1,462 s each on 16 vCPUs (AMD EPYC, Intel Xeon).", "HSE06 single point, 4 runs (165 atoms): 573 to 1,313 s each on 16 vCPUs (AMD EPYC, Intel Xeon)."]}